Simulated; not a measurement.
{"formula": "Cs2NaFeCl6", "space_group": "Fm-3m", "property": "the band gap in LAK, TASK, mTASK or HLE17, semilocal stand-ins for a hybrid", "method": {"name": "a meta-GGA made for gaps, starting from the crystal as relaxed in r²SCAN+U+rVV10 (U = 2.5 eV on Fe)", "program": "VASP 6.6.1", "settings": {"functional": "HLE17"}, "run_in": "HLE17", "in_general": "Each meta-GGA is self-consistent on the ground state's structure and magnetic order, without spin–orbit coupling. In our tests against measured gaps, mean errors for s–p semiconductors and wide-gap insulators were: TASK +0.1 and −0.5 eV, mTASK +0.4 and +0.5, LAK −0.2 and −2.4, HLE17 −0.3 and −1.7, and r²SCAN −0.6 and −2.5. All were low for oxides with empty d shells, and TASK averaged −0.7 in oxides and fluorides. VASP gives the levels, and our own scripts find the band edges. Any check in GPAW calls Libxc through a wrapper of our own for LAK and HLE17, and makes some of its PAW files afresh.", "caveats": ["HLE17's authors scaled its exchange and correlation empirically, partly to match semiconductors' measured band gaps, and this crystal may have been among those used."]}, "values": {"band_gap_in_HLE17_in_eV": 1.59, "excess_of_the_least_direct_gap_over_the_band_gap_in_HLE17_in_eV": 0}, "structure": {"cell": {"a": 10.265}, "sites": [["Cs", "8c", 0.25, 0.25, 0.25], ["Na", "4a", 0, 0, 0], ["Fe", "4b", 0.5, 0.5, 0.5], ["Cl", "24e", 0.2664, 0, 0]], "relaxed_in": "r²SCAN+U+rVV10 (U = 2.5 eV on Fe)", "starting_structure": "a measured one from the Crystallography Open Database"}, "notes_on_the_results": {"notes": ["Band gap in HLE17, by VASP, on the structure and in the magnetic order that r²SCAN+U+rVV10 gave: 1.59 eV, direct. That is in the zone of the magnetic cell, which is twice as large as the crystal's primitive cell and folds its bands.", "Band gap in r²SCAN+U+rVV10 itself, by our DFT code in the ground state: 2.33 eV, direct.", "Moments within atomic spheres in HLE17: Fe 3.98 μB (r²SCAN+U+rVV10 has 4.09)."]}, "run_times": {"this_calculation": ["VASP, HLE17 ground state and band-edge search, including its r²SCAN start (20 atoms, 36 k-points, spin-polarised): 41 min on 16 vCPUs (AMD EPYC)."]}}